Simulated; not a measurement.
{"formula": "AgMgI3", "space_group": "P-31m", "property": "relaxed structure and formation energy", "method": {"name": "r²SCAN+rVV10", "program": "our DFT code", "known_error": "On layered crystals in our tests, it missed measured formation enthalpies by 0.08 eV per atom and volumes by 1.9% on average. Its competing phases and elements may have used any of our builds. Put on one zero, their energies agreed within 0.13 meV per atom in nine of ten, but about one magnetic run in fifty ended in another state."}, "notes": ["A learned potential took the relaxation's first steps, and DFT finished it. No distortion of lower symmetry was looked for, except any that an order of spins or orbitals brings, so the crystal may be unstable against one.", "The values with spin–orbit coupling rest on a further run, with no atom moved. All the others leave it out. In our tests on six compounds, our DFT code and VASP differed by 0.01 eV per atom on average in the coupling's effect on the formation energy.", "The hull is built from a list of measured and predicted phases of these elements, in the same method. Most of those were relaxed by a learned potential and then loosely by DFT, which in a few left the potential's cell as it was.", "In our tests the cohesive energies of 22 transition metals missed by 0.4 eV per atom on average, and a compound carries its elements' errors in proportion.", "The formation energy is relative to fcc Ag, hcp Mg and solid I₂.", "Our list of phases has no other structure of this formula, so none was compared.", "r²SCAN+rVV10 puts Cu's and Ag's filled d levels too high, so such a compound's gap is typically 1 to 2 eV too narrow, and can close.", "With spin–orbit coupling a gap in r²SCAN+rVV10 is usually too narrow, so it needn't be nearer the real one than the gap without."], "structure": {"cell": {"a": 7.479, "c": 6.938}, "sites": [["Ag", "2e", 0, 0, 0.2115], ["Mg", "2c", "1/3", "2/3", 0], ["I", "6k", 0.3651, 0, 0.2461]], "relaxed_in": "r²SCAN+rVV10", "before_relaxation": {"source": "a calculated one from the Alexandria database", "space_group": "P-31m", "cell": {"a": 7.545, "c": 7.728}, "sites": [["Ag", "2e", 0, 0, 0.1947], ["Mg", "2c", "1/3", "2/3", 0], ["I", "6k", 0.3668, 0, 0.2248]]}}, "values": {"formation_energy_eV_per_atom": -0.812, "energy_above_hull_meV_per_atom": 29, "cohesive_energy_eV_per_atom": 2.68, "band_gap_eV": 3.23, "gap_is_direct": false, "least_direct_gap_eV": 3.26, "density_g_per_cm3": 5.07, "volume_Å3_per_atom": 33.61, "magnetic_order": "none", "formation_energy_with_spin_orbit_eV_per_atom": -0.796, "band_gap_with_spin_orbit_eV": 3.0, "least_direct_gap_with_spin_orbit_eV": 3.0, "dimensions_of_bonding": 2, "is_polar": false, "nearest_neighbours_Å": {"Ag–I": 2.74, "Mg–I": 2.93}, "neighbours": {"Ag": "3 I at 2.74 Å and 1 Ag at 2.93 Å [AgI₃, with angles of 119°]", "Mg": "6 I at 2.93 Å [MgI₆ octahedron, angles 85 to 96°]", "I": "1 Ag at 2.74 Å and 2 Mg at 2.93 Å"}, "lowest_mixture_of_other_formulas": [{"formula": "MgI2", "space_group": "P-3m1", "share_of_atoms": 0.6, "formation_energy_eV_per_atom": -1.223, "structure_is_from": "the Materials Project"}, {"formula": "AgI", "space_group": "P6_3mc", "share_of_atoms": 0.4, "formation_energy_eV_per_atom": -0.269, "structure_is_from": "the Materials Project"}], "energy_above_that_mixture_meV_per_atom": 29}, "notes_on_the_results": {"notes": ["Through its 3 I, Ag shares corners with 6 Mg. Through its 6 I, Mg shares edges with 3 Mg, and corners with 6 Ag.", "The strongest bonds, judged by their lengths, form layers, and the shortest contact between those is Ag–Ag at 4.00 Å.", "No moments survive from a start with parallel spins.", "The band gap is indirect, from a point near k = (0.04, 0.04, 0.34) to Γ. The least direct gap lies at Γ. Here k is in the reciprocal axes of the conventional cell."]}, "run_times": {"relaxation_and_ground_state": ["The learned potential PET-MAD, first guess at the structure, which DFT may not use (10 atoms): 9 s on 4 vCPUs (Intel Xeon).", "Our DFT code, r²SCAN+rVV10 single point, 2 runs (10 atoms): 15 s (3×3×3 k-mesh) and 16 s (36 k-points, spin-polarised) on 4 vCPUs (Intel Xeon).", "Our DFT code, r²SCAN+rVV10 relaxation (10 atoms, 36 k-points, 7 steps): 44 s on 4 vCPUs (Intel Xeon).", "Our DFT code, r²SCAN+rVV10 relaxation (10 atoms, 150 k-points, 2 steps): 4 s on 16 vCPUs (AMD EPYC).", "Our DFT code, r²SCAN+rVV10 single point with band energies, 4 runs (10 atoms, 36 k-points): from 15 s (bands at 17 k-points) to 18 s (bands at 33 k-points) on 4 vCPUs (Intel Xeon), summing to 63 s.", "Our DFT code, r²SCAN+rVV10+SOC single point with band energies, 2 runs (10 atoms, 3×3×3 k-mesh): 7 s (with a search for the band edges over many further k-points) and 12 s (bands at 10 k-points) on 16 vCPUs.", "Together these used 16 vCPU-minutes."]}}